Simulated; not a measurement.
{"formula": "C14H12N2O10Pd", "space_group": "P-1", "property": "Bader charges", "method": {"name": "r²SCAN+rVV10, with Bader's analysis of the density", "program": "our DFT code", "known_error": "In our tests on over 100 crystals, our DFT code's and VASP's mean charges of an element differed by 0.01 e in the median, and by about 0.3 e at most, in perchlorates, where our DFT code's match a calculation with all the electrons."}, "notes": ["Sites are numbered by element in the order of the structure's list, and are given only where an element's atoms differ by 0.05 e or more.", "A Bader charge is not an oxidation state: in a salt it's usually smaller, and in an alloy it also counts how the atoms share the space.", "Our own script averages the atoms' charges, and gives any maximum of the density on a bond between two like atoms of a non-metal or metalloid to those atoms.", "The remaining notes are on the crystal's structure and ground state.", "In a crystal of molecules, the gap in r²SCAN+rVV10 was typically 35 to 45% narrower than by G₀W₀ in our tests."], "structure": {"cell": {"a": 7.748, "b": 9.933, "c": 10.273, "alpha": 85.59, "beta": 88.25, "gamma": 74.06}, "sites": [["N", "2i", 0.0409, 0.4749, 0.1987], ["N", "2i", 0.1704, 0.11, 0.4191], ["H", "2i", 0.019, 0.8177, -0.0112], ["H", "2i", 0.0911, 0.0371, 0.736], ["H", "2i", 0.2341, 0.2037, 0.858], ["H", "2i", 0.2663, 0.9633, 0.0802], ["H", "2i", 0.2862, 0.605, 0.9741], ["H", "2i", 0.2942, 0.5653, 0.3645], ["H", "2i", 0.3417, 0.822, 0.6936], ["H", "2i", 0.3896, 0.9734, 0.8957], ["H", "2i", 0.4072, 0.8218, 0.9571], ["H", "2i", 0.3663, 0.4337, 0.4623], ["H", "2i", 0.4447, 0.5238, 0.6841], ["H", "2i", 0.4638, 0.7944, 0.4643], ["Pd", "2i", 0.0986, 0.2905, 0.3071], ["C", "2i", 0.0256, 0.7212, 0.048], ["C", "2i", 0.0497, 0.7446, 0.4463], ["C", "2i", 0.1025, 0.4146, 0.794], ["C", "2i", 0.0997, 0.1247, 0.5408], ["C", "2i", 0.1141, 0.2892, 0.8679], ["C", "2i", 0.1553, 0.0222, 0.6411], ["C", "2i", 0.1765, 0.4842, 0.1156], ["C", "2i", 0.1736, 0.6053, 0.0391], ["C", "2i", 0.2557, 0.4287, 0.7057], ["C", "2i", 0.2918, 0.9026, 0.6162], ["C", "2i", 0.2932, 0.9913, 0.3924], ["C", "2i", 0.3231, 0.3511, 0.1071], ["C", "2i", 0.3512, 0.9666, 0.2533], ["C", "2i", 0.361, 0.8869, 0.4904], ["O", "2i", 0.0832, 0.6595, 0.5495], ["O", "2i", 0.1394, 0.725, 0.3449], ["O", "2i", 0.2175, 0.989, 0.1732], ["O", "2i", 0.2991, 0.3553, 0.6133], ["O", "2i", 0.3022, 0.2446, 0.1798], ["O", "2i", 0.323, 0.9174, 0.9474], ["O", "2i", 0.3324, 0.5204, 0.7417], ["O", "2i", 0.3823, 0.4717, 0.3735], ["O", "2i", 0.4507, 0.3435, 0.0308], ["O", "2i", 0.4899, 0.0767, 0.7754]], "relaxed_in": "r²SCAN+rVV10", "starting_structure": "a measured one from the Crystallography Open Database"}, "values": {"mean_charges_e": {"N": -1.27, "H": 0.39, "Pd": 0.93, "C": 0.65, "O": -1.22}, "charges_of_unlike_sites_e": {"H1": 0.1, "H2": 0.13, "H3": 0.13, "H4": 0.66, "H5": 0.17, "H6": 0.64, "H7": 0.11, "H8": 0.62, "H9": 0.64, "H10": 0.63, "H11": 0.67, "H12": 0.15, "C1": 0.0, "C2": 1.74, "C3": 0.55, "C4": 0.49, "C5": 0.01, "C6": 0.02, "C7": 0.48, "C8": 0.02, "C9": 1.77, "C10": 0.01, "C11": 0.54, "C12": 1.73, "C13": 1.77, "C14": 0.0, "O1": -1.14, "O2": -1.23, "O3": -1.23, "O4": -1.24, "O5": -1.14, "O6": -1.25, "O7": -1.23, "O8": -1.26, "O9": -1.23, "O10": -1.25}, "mean_basin_volumes_Å3": {"N": 11.6, "H": 3.8, "Pd": 19.8, "C": 8.2, "O": 17.0}}, "ground_state": {"method": "r²SCAN+rVV10", "program": "our DFT code", "energy_above_hull_meV_per_atom": 185, "magnetic_order": "none"}, "run_times": {"this_property": ["Our DFT code, r²SCAN+rVV10 single point with Bader charges (78 atoms, 60 k-points): 1.8 min on 16 vCPUs (Intel Xeon)."]}}